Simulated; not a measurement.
{"formula": "ScCoBN", "space_group": "P4/nmm", "property": "Bader charges", "method": {"name": "r²SCAN, with Bader's analysis of the density", "program": "our DFT code", "known_error": "In our tests on over 100 crystals, our DFT code's and VASP's mean charges of an element differed by 0.01 e in the median, and by about 0.3 e at most, in perchlorates, where our DFT code's match a calculation with all the electrons."}, "notes": ["A Bader charge is not an oxidation state: in a salt it's usually smaller, and in an alloy it also counts how the atoms share the space.", "Our own script averages the atoms' charges, and gives any maximum of the density on a bond between two like atoms of a non-metal or metalloid to those atoms.", "Electrons between the atoms, as in an electride, count as an atom's unless the density has a maximum there."], "caution": "The crystal's structure or ground state is in some doubt; see the notes after the results.", "values": {"mean_charges_e": {"Sc": 1.85, "Co": -0.19, "B": 0.4, "N": -2.06}, "mean_basin_volumes_Å3": {"Sc": 9.1, "Co": 11.0, "B": 6.2, "N": 13.4}}, "structure": {"origin_choice": 2, "cell": {"a": 3.305, "c": 7.265}, "sites": [["Sc", "2c", 0.25, 0.25, 0.3419], ["Co", "2a", 0.75, 0.25, 0], ["B", "2c", 0.25, 0.25, 0.8409], ["N", "2c", 0.25, 0.25, 0.6366]], "relaxed_in": "r²SCAN", "starting_structure": "a calculated one from the Alexandria database"}, "ground_state": {"method": "r²SCAN", "program": "our DFT code", "energy_above_hull_meV_per_atom": 75, "magnetic_order": "ferromagnetic", "kind_of_order_is_decided_in_this_method": false}, "notes_on_the_results": {"notes": ["The remaining notes are on the crystal's structure and ground state.", "The magnetic order is undecided, since the lowest states are too close to rank with confidence. DFT often gives a metal weak moments that the real one lacks, so this one's may not be real."]}, "run_times": {"this_property": ["Our DFT code, r²SCAN single point with Bader charges (8 atoms, 1,152 k-points, spin-polarised): 87 s on 4 vCPUs (AMD EPYC)."]}}